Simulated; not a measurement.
{"formula": "HoIrGe2", "space_group": "Immm", "property": "plasma frequency and Fermi velocity", "method": {"name": "r²SCAN", "program": "Our DFT code and BoltzTraP2 26.3.1", "known_error": "In our tests on 28 metals, its plasma frequencies missed the measured ones by 13% in the median and were mostly too high, most of all in the magnets Fe and FeSn, at 1.7 and 2.6 times the measured."}, "notes": ["BoltzTraP2 interpolated the bands from 2392 irreducible k-points. The sums over the Fermi surface are at 300 K, without spin–orbit coupling. The plasma frequency is Drude's, unscreened. All electrons are taken to have one mean free path λ, which isn't calculated. Correlations that make electrons heavier are left out.", "The remaining notes are on the crystal's structure and ground state.", "Ho is calculated as trivalent, with its 4f electrons held in the core, so their moment and levels are left out. Its PAW file is pslibrary's, regenerated with an added f projector that was set by agreement with VASP.", "The ground state's values with spin–orbit coupling are our DFT code's without it, plus the changes that VASP finds in r²SCAN, since our DFT code can't add it with our PAW files that hold 4f electrons in the core."], "structure": {"cell": {"a": 4.236, "b": 8.814, "c": 16.04}, "sites": [["Ho", "4g", 0, 0.2394, 0], ["Ho", "4i", 0, 0, 0.2055], ["Ir", "8l", 0, 0.2488, 0.3551], ["Ge", "4i", 0, 0, 0.4228], ["Ge", "4j", 0.5, 0, 0.0765], ["Ge", "8l", 0, 0.3464, 0.2016]], "relaxed_in": "r²SCAN", "starting_structure": "a measured one from the Crystallography Open Database"}, "values": {"plasma_frequency_eV": 3.31, "rms_fermi_velocity_1e5_m_per_s": 5.36, "resistivity_times_mean_free_path_1e-16_ohm_m2": 25.7, "lowest_plasma_frequency_eV": 2.36, "highest_plasma_frequency_eV": 4.61, "resistivity_times_mean_free_path_along_best_axis_1e-16_ohm_m2": 13.4, "resistivity_times_mean_free_path_along_worst_axis_1e-16_ohm_m2": 50.7}, "ground_state": {"method": "r²SCAN", "program": "our DFT code", "energy_above_hull_meV_per_atom": 0, "magnetic_order_without_4f_moments": "none"}, "notes_on_the_results": {"notes": ["The plasma frequency is 4.61 eV along a, 2.48 along c and 2.36 along b, with a root mean square of 3.31. On their own k-mesh, these sums have 0.27 states per eV and atom at the Fermi level.", "The resistivity times λ is 13.4 × 10⁻¹⁶ Ω m² along a, 44.7 along c and 50.7 along b, with a harmonic mean of 25.7."]}, "run_times": {"this_property": ["Our DFT code, r²SCAN single point with band energies, 10 runs (16 atoms, 160 k-points): from 18 s (bands at 60 k-points) to 99 s (bands at 1,196 k-points) on 16 vCPUs (AMD EPYC), summing to 9.0 min.", "BoltzTraP2, band interpolation and Boltzmann transport, 5 runs (16 atoms, 7 bands): from 4 s (60 irreducible k-points) to 36 s (2,392 irreducible k-points) on 4 vCPUs (AMD EPYC), summing to 63 s.", "Together these used 2.5 vCPU-hours."]}}